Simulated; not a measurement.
{"defect": "a vacancy of O", "passivant": "NH", "place": "5.2 Å into the amorphous SiO₂ from interface 1, Si(001) under SiO₂", "stack": "SiO₂ on Si(001) (model 2)", "series": ["the passivants of one O vacancy (at O216, a vacancy of O) in a stack of SiO₂ on Si(001) (model 2), by the passivant", "NH at the O vacancy of amorphous SiO₂ in a stack of SiO₂ on Si(001) (model 2), by its depth at interface 1, Si(001) under SiO₂"], "model": "The clean cell has 257 atoms and is 12.2 × 12.2 Å in the plane. It repeats 18 Å of Si and 12 Å of amorphous SiO₂, with no vacuum. In the plane the Si has r²SCAN's lattice constant (a = 5.444 Å). The film is one small, fully bonded network of about 2.2 g/cm³, which stands in for the glass. The channel's atoms with one, two and three bonds to O number 5, 4 and 3 at interface 1, and 3, 4 and 5 at interface 2. The cell is one of 48 networks that were annealed by switching bonds under a model of springs, with six H atoms on chosen sorts of site. The learned potential PET-MAD relaxed the lowest, and r²SCAN chose among eight for a low energy, a clean gap, a small field in the channel and a usual density. The cell was aged until 47 anneals and pushes with PET-MAD proposed nothing that r²SCAN put 0.01 eV lower. r²SCAN then relaxed its atoms and its period. A real interface has many local structures, and this is only one.", "method": "Plane-wave PAW DFT in our DFT code, with waves that fade out about a cutoff of 510 eV and end at 561, the one k-point (¼, ¼, ¼) and 0.01 eV of Gaussian smearing. The meta-GGA r²SCAN and the screened hybrid HSE06 each relaxed all the atoms, at a fixed lattice. The learned potential PET-MAD, which knows no charge, relaxed 48 starts of the bare defect and 80 with the passivant, and proposed their forms. Rough neutral single points, and then the relaxed states' orbitals, suggested which charges could be stable with the Fermi level between about -1.6 and 2.7 eV on HSE06's scale below. No charge past ±4 was tried, nor past ±2 in a cell that differs from the clean one only by an O atom or an added H. r²SCAN relaxed the likeliest forms, and any that were built by rule, with the charge +2, +1 or 0 when bare and 0 with the passivant. In each charge that the bare defect or the passivated one held, it also relaxed any new form among the lowest two that another learned potential found from those forms and 32 or more distortions. For the bare and the passivated defect that search had two rounds, whose starts and forms are counted together, repeats included. The second had more and other distortions, and handed up to twice as many forms to r²SCAN. HSE06 relaxed the lowest of them, and further starts. Each charge's lowest state was then solved again with a free spin and a search for lower electronic states. A charge counts only if it stays at the defect, and its periodic images are removed by this study's own solution of Komsa and Pasquarello's model for layered dielectrics. The single points are only of the charges that HSE06 holds. So small a cell can't show a shallow level. A layer's band edges are calculated apart, in the same functional on a k-mesh, and lined up by the potential at its inner atoms. They are the bulk material's, and lack a thin layer's confinement, though a monolayer's are those of the lone sheet. A crystal's have r²SCAN's shift from spin–orbit coupling, which nothing else has, and a glass's lie in the tails of its bands. No energy has vibrations or temperature.", "known_errors": "Against 10 measured activation energies of H₂'s reaction with dangling bonds and of the H's loss, with zero-point terms, HSE06 was 0.35 eV off on average (16% of their size). That missed our marks, but beat predicting no change between like cases. The others' mean misses were: HISS 0.36 eV (17%), r²SCAN 0.39 eV (18%). At the Si and Ge of a channel, its barriers counted from H₂ in the gas were on average 0.33 eV too low (21%), and its energies to free an H atom 0.48 eV too high (18%). Some of the measured barriers count from H₂ dissolved in the oxide, which could move that first error by 0.1 eV (6%) either way. Those are all in Si, SiGe, SiC or SiO₂, and no other material's, passivant's or step's energy was checked. r²SCAN's anharmonic X–H stretches were on average 2.6% from 12 measured ones, some of them on free surfaces. That failed our check, as it did no better between like cases than predicting no change. Against 10 measured levels of dangling bonds at Si and SiC under SiO₂, HSE06 was 0.58 eV off on average (28% of the gap). That failed our check, as it did no better between like cases than predicting no change. On Si its +1/0 levels were on average 0.31 eV too low (28%), and its 0/−1 levels 0.13 eV too high (12%). On SiC those of a C adatom over a second-layer C, which may not be the measured centre, were 2.01 eV too high (62%). Against 46 measured levels of main-group defects in bulk crystals, placed in the middle of such stacks' channels, HSE06 gave a value for 43, and was 0.13 eV off on average (7% of the gap). That missed our marks, but beat predicting no change between like cases. Against 24 measured levels of transition metals placed likewise, HSE06 was 0.18 eV off on average (13% of the gap). That passed our check. Against 9 measured levels in insulators, which are less surely assigned, HSE06 gave a value for 7, and was 0.54 eV off on average (8% of the insulator's calculated gap), mostly too low. That missed our marks, but beat predicting no change between like cases. Against 36 measured valence offsets at insulators, HSE06 was 0.73 eV off on average (36% of their size), mostly too low. That missed our marks, but beat predicting no change between like cases. HSE06's isotropic hyperfine couplings were a median of 22% from 9 measured ones. That missed our marks, but beat predicting no change between like cases. This stack's HSE06 barrier for holes from Si into amorphous SiO₂, as a mean over its interfaces, is 0.73 eV (16%) under the median of 4 laboratories' measurements. This stack's HSE06 barrier for electrons from the valence edge of Si into amorphous SiO₂, as a mean over its interfaces, is 0.51 eV (12%) under the median of 2 laboratories' measurements. A 4×4 k-mesh moved r²SCAN's formation energies of seven defects by up to 0.03 eV (about 1%) in a stack on Si that is 12 Å wide, and a Si vacancy's by 0.18 eV (about 5%) in one of 11 Å. The search for forms had one round unless the method says two, and it can miss a lower one, above all in a glass. After one round, a harder search put some charge over 0.1 eV lower in r²SCAN in 18 of 70 random defects, by 0.55 eV on average (19% of those formation energies) and up to 1.3. After two, a third round did so in 8 of 50 others, by 0.47 eV on average (23% of those formation energies) and up to 1.0. A state with fewer than two unpaired electrons had our DFT code's light search for lower electronic states, and its standard one lowered none of 180 such states. In 139 defects, VASP's r²SCAN levels on the same structures differed by 0.02 eV on average (0.8% of the first layer's HSE06 gap). In 73 cases drawn at random, a wider search from another seed found a passivated form over 0.1 eV lower in r²SCAN for 21, by up to 3.44 eV (74% of its binding energy). In 69 cases, VASP's r²SCAN binding energy on the same structures differed by 0.03 eV on average (0.5%).", "notes": ["Bare: The defect may have further levels in its own layer's wider gap, since a charge whose orbital lies in the bands of Si can't be kept on it here.", "Bare: At a level outside the gap of Si, one of the two charges would in time give its carrier to those bands. It stays at the defect here, since this thin cell's gap is wider or its own atoms hold it.", "With the passivant: No other charge was run, as no form had an orbital at the defect that could take one in that range. This cell can't show a shallow level.", "With the passivant: The defect may have further levels in its own layer's wider gap, since a charge whose orbital lies in the bands of Si can't be kept on it here."], "conventions": "Edges, levels and orbitals count from each functional's own valence edge of Si, where that layer comes nearest to the bare defect. A built-in field makes that edge vary with depth, which moves any energy that changes the charge. A binding energy is what it takes to remove the passivant, and a reaction energy is negative where passivation gives energy off. An energy at an edge or at mid-gap has the Fermi level there in Si, and each defect in its lowest held charge. Atoms keep their numbers in the clean stack, added ones follow those, and z runs across the layers. Each near atom is at its periodic image nearest the defect, so a bond may cross the cell's edge. An IAO charge is an atom's charge in our DFT code's intrinsic atomic orbitals.", "band_edges_eV": {"HSE06": {"Si": {"valence": 0.0, "conduction": 1.13}, "amorphous SiO₂": {"valence": -3.77, "conduction": 3.71}}, "HISS": {"Si": {"valence": 0.0, "conduction": 1.41}, "amorphous SiO₂": {"valence": -4.27, "conduction": 4.27}}, "TASK": {"Si": {"valence": 0.0, "conduction": 1.0}, "amorphous SiO₂": {"valence": -3.53, "conduction": 4.96}}, "r²SCAN": {"Si": {"valence": 0.0, "conduction": 0.76}, "amorphous SiO₂": {"valence": -3.17, "conduction": 3.19}}, "G₀W₀ from HSE06, in the bulk crystal, on HSE06's scale, with no like correction to the defect's levels": {"known_error": "G₀W₀'s edges aren't shown to be better than the hybrids'. It has no vertex terms or vibrations, its gap of Si is 1.41 eV, or 26% over the 1.12 measured at room temperature, and a start from r²SCAN made seven crystals' gaps 6 to 15% narrower.", "Si": {"valence": -0.55, "conduction": 0.86}}}, "binding_energy_eV": {"against a free NH radical": {"with both in charge 0": {"HSE06": 6.77, "HISS": 7.0, "r²SCAN": 6.85}, "at the valence edge": {"HSE06": 6.77, "HISS": 7.0, "r²SCAN": 6.85}, "at mid-gap": {"HSE06": 6.77, "HISS": 7.0, "r²SCAN": 6.85}, "at the conduction edge": {"HSE06": 6.77, "HISS": 7.0, "r²SCAN": 6.85}}}, "reaction_energy_at_mid-gap_eV": {"exchanging atoms with N₂ molecules and H₂ molecules": {"HSE06": -3.31, "HISS": -3.69, "r²SCAN": -3.39}, "from NH₃, giving off H₂": {"HSE06": -2.2, "HISS": -2.47, "r²SCAN": -2.4}}, "effect on the gap of Si": {"bare, it is neutral across the gap; with the passivant, it is neutral across the gap": ["HSE06", "HISS", "r²SCAN"]}, "lowest_held_charges_as_the_Fermi_level_rises_through_that_gap": {"bare": {"HSE06": ["0"], "HISS": ["0"], "TASK": ["0"], "r²SCAN": ["0"]}, "passivated": {"HSE06": ["0"], "HISS": ["0"], "r²SCAN": ["0"]}}, "charge_transition_levels_eV": {"bare": {"+2/+1, which are never the lowest together in HSE06": {"HSE06": 0.5, "HISS": 0.67, "TASK": 0.07, "r²SCAN": 0.18}, "+2/0": {"HSE06": -0.57, "HISS": -0.38, "TASK": -1.01, "r²SCAN": -0.87}, "+1/0, which are never the lowest together in HSE06": {"HSE06": -1.64, "HISS": -1.43, "TASK": -2.09, "r²SCAN": -1.92}}, "passivated": "No deep level was found."}, "agreement_of_the_functionals": {"spread_of_the_binding_energy_at_mid-gap": "0.23 eV, or 3% of HSE06's binding energy", "all_give_the_reaction_with_the_elements_one_sign": true, "all_give_one_effect_on_the_gap": true}, "bare_at_mid-gap_in_HSE06": [{"charge": "0", "net_spin_moment_mu_B": 0, "atoms": [{"atom": "Si148", "bonds_angstrom": {"O218": 1.607, "O230": 1.642, "O248": 1.646, "Si2": 2.486}, "bond_angles_degrees": [101.9, 104.9, 106.0, 107.1, 107.9, 127.0], "iao_charge": 1.4, "iao_charge_in_the_clean_stack": 1.85}, {"atom": "Si2", "bonds_angstrom": {"O210": 1.638, "O247": 1.649, "O246": 1.651, "Si148": 2.486}, "bond_angles_degrees": [99.2, 104.4, 106.5, 108.6, 110.1, 127.3], "iao_charge": 1.39, "iao_charge_in_the_clean_stack": 1.84}], "distances_across_the_defect_angstrom": {"Si148–Si2": 2.49}, "new_bonds_angstrom": {"Si2–Si148": 2.49}, "largest_move_of_a_host_atom_angstrom": {"within 5 Å": 0.44, "beyond": 0.18}, "localised_orbitals": [{"eV": -2.85, "spin": "both", "filling": 1.0, "share_on_the_near_atoms": 0.66, "largest_shares": {"Si2": 0.17, "Si148": 0.17, "O210": 0.09, "O218": 0.06}}], "included_correction_for_periodic_images_eV": 0.0}], "passivated_in_HSE06": [{"charge": "0", "net_spin_moment_mu_B": 0, "atoms": [{"atom": "N258", "bonds_angstrom": {"H259": 1.013, "Si2": 1.709, "Si148": 1.711}, "bond_angles_degrees": [110.7, 111.7, 137.1], "iao_charge": -1.09}, {"atom": "H259", "bonds_angstrom": {"N258": 1.013}, "iao_charge": 0.34}], "new_bonds_angstrom": {"Si2–N258": 1.71, "Si148–N258": 1.71, "N258–H259": 1.01}, "largest_move_of_a_host_atom_angstrom": {"within 5 Å": 0.16, "beyond": 0.07}, "localised_orbitals": [{"eV": -2.84, "spin": "both", "filling": 1.0, "share_on_the_near_atoms": 0.89, "largest_shares": {"N258": 0.56}}], "included_correction_for_periodic_images_eV": 0.0, "near_atoms_angstrom": {"N258": [0.05, -0.5, -0.04], "H259": [-0.05, 0.5, 0.04], "Si2": [-0.86, -1.11, -1.35], "Si148": [1.24, -1.09, 1.04], "O246": [-1.94, 0.06, -1.74], "O248": [1.05, -0.45, 2.52], "O218": [2.7, -0.66, 0.51], "O231": [-2.61, 0.47, 1.33], "O247": [0.01, -1.42, -2.7], "O210": [-1.53, -2.51, -0.86], "O230": [1.27, -2.71, 1.09], "O237": [-0.83, 1.31, 3.11], "Si144": [-2.16, 1.69, 2.28], "Si156": [0.09, 0.11, 3.7], "O203": [-1.85, 2.96, 1.35], "O182": [-2.74, -2.16, 1.41], "Si167": [-2.07, -3.27, 0.46], "Si163": [3.82, -0.64, -0.63], "O204": [-0.9, -4.07, 1.26]}}], "hydrogen's_vibrations_in_r²SCAN": {"charge": "0", "stretches_with_only_that_bond's_atoms_moving_per_cm": [{"bond": "N258–H259", "length_angstrom": 1.015, "with_H": {"harmonic": 3527, "anharmonic_fundamental": 3387}, "with_D": {"harmonic": 2577, "anharmonic_fundamental": 2502}}]}, "higher_forms_with_the_passivant": {"charge 0": {"r²SCAN": [{"eV_higher": 2.13, "net_spin_moment_mu_B": 0, "new_bonds_angstrom": {"Si2–N258": 1.6, "Si148–N258": 1.64, "O246–H259": 0.99}}]}}, "run_times": ["r²SCAN relaxation in our DFT code, 16 runs (256 to 257 atoms): 65 to 1,785 s each on 16 vCPUs (AMD EPYC, Intel Xeon).", "search of the defect's forms with the learned potential PET-MAD, 4 runs (256 to 258 atoms): 174 to 511 s each on 16 vCPUs (AMD EPYC, Intel Xeon).", "r²SCAN single point with a search for lower states in our DFT code, 4 runs (256 to 257 atoms): 101 to 260 s each on 16 vCPUs (AMD EPYC).", "r²SCAN rough single points on the proposed forms in our DFT code, 7 runs (256 to 258 atoms): 38 to 138 s each on 16 vCPUs (AMD EPYC, Intel Xeon, Intel Xeon 6975P-C).", "relaxations with a learned potential, and not DFT, 8 runs (256 to 258 atoms): 7 to 15 s each on one shared H100.", "HSE06 relaxation in our DFT code, 4 runs (256 to 257 atoms): 21 to 27 s each on one H200.", "HSE06 single point with a search for lower states in our DFT code, 4 runs (256 to 257 atoms): 33 to 61 s each on one H200.", "HISS single point with a search for lower states in our DFT code, 4 runs (256 to 257 atoms): 46 to 62 s each on one H200.", "TASK single point with a search for lower states in our DFT code, 4 runs (256 to 257 atoms): 102 to 232 s each on 16 vCPUs (AMD EPYC).", "r²SCAN relaxation in our DFT code, 7 runs (258 atoms): 11 to 14 s each on one H100.", "r²SCAN single point with a search for lower states in our DFT code (258 atoms): 11 s on one H100.", "HSE06 relaxation in our DFT code (258 atoms): 16 s on one H100.", "HSE06 single point with a search for lower states in our DFT code (258 atoms): 34 s on one H100.", "HISS single point with a search for lower states in our DFT code (258 atoms): 50 s on one H100.", "r²SCAN displacements of hydrogen in our DFT code (258 atoms): 465 s on 16 vCPUs (Intel Xeon 6975P-C)."]}